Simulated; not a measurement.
{"formula": "CaGa2O4", "space_group": "Pnma", "property": "effective masses", "method": {"name": "r²SCAN without spin–orbit coupling or phonons, as the bare bands' conductivity masses, averaged over each edge's carriers at 300 K", "program": "The DFT code and BoltzTraP2 26.3.1"}, "notes": ["A carrier's mass is the harmonic mean over directions.", "The distance to the next band is the least at one k-point, among the states within 0.1 eV of the edge.", "Coordinates of k are in the reciprocal axes of the conventional cell.", "The remaining notes are on the crystal's structure and ground state.", "A real form can lie above another if it is made at high pressure or temperature. DFT can also misrank two forms, as r²SCAN puts rutile above anatase, and hcp Co above bcc.", "The gap in r²SCAN is typically 20 to 30% too narrow, by our tests."], "caution": "Some of these results are doubtful; see the notes after them.", "values": {"electron_mass_mₑ": 0.33, "electron_masses_by_direction_mₑ": {"along b": 0.29, "along a": 0.33, "along c": 0.37}, "electron_density_of_states_mass_mₑ": 0.32, "effective_density_of_conduction_states_at_300_K_per_cm3": 4.6e+18, "conduction_bottom_at": "Γ", "distance_to_the_next_conduction_band_eV": 1.2, "hole_mass_mₑ": 4.5, "hole_masses_by_direction_mₑ": {"along c": 2.6, "along b": 5.2, "along a": 12}, "hole_density_of_states_mass_mₑ": 11, "effective_density_of_valence_states_at_300_K_per_cm3": 9.1e+20, "valence_top_at": "near k = (0.5, 0.15, 0.5)", "distance_to_the_next_valence_band_eV": 0.0}, "structure": {"cell": {"a": 9.114, "b": 2.984, "c": 10.565}, "sites": [["Ca", "4c", 0.2426, 0.25, 0.1547], ["Ga", "4c", 0.0644, 0.25, 0.3884], ["Ga", "4c", 0.0822, 0.25, 0.8959], ["O", "4c", 0.0817, 0.25, 0.5722], ["O", "4c", 0.2959, 0.25, 0.8393], ["O", "4c", 0.3824, 0.25, 0.5222], ["O", "4c", 0.4733, 0.25, 0.2836]], "relaxed_in": "r²SCAN", "starting_structure": "a calculated one from the Materials Project"}, "ground_state": {"method": "r²SCAN", "program": "dft", "energy_above_hull_meV_per_atom": 8, "magnetic_order": "none"}, "notes_on_the_results": {"notes": ["Two bands meet at the valence top.", "The remaining notes are on the crystal's structure and ground state.", "The crystal lies 8 meV per atom above another structure of this formula, a measured one (COD 2002270) in space group Pna2_1."], "on_the_method": {"known_error": "We have no test on bands as narrow as its holes', whose masses depend strongly on the functional, and whose real carriers often hop as small polarons, while in our tests the electrons' masses of 12 semiconductors were 8% off HSE06's."}}, "run_times": {"this_property": ["r²SCAN single point with band energies, 6 runs (28 atoms, 40 k-points): from 10 s (bands at 79 k-points) to 41 s (bands at 250 k-points) on 16 vCPUs, summing to 2.5 min.", "r²SCAN single point with band energies (28 atoms, 40 k-points, bands at 1 k-point): 10 s on 4 vCPUs (AMD EPYC).", "BoltzTraP2, band interpolation and Boltzmann transport (28 atoms, 13 bands, 587 irreducible k-points): 15 s on 4 vCPUs (AMD EPYC).", "Together these used 42 vCPU-minutes."]}}